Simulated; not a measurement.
{"formula": "PdIrSe6", "space_group": "P-1", "property": "magnetic ground state among collinear orders", "method": {"name": "r²SCAN+rVV10", "program": "dft", "known_error": "On insulators without a U in our tests, it told rightly whether a magnet has a net moment or is an antiferromagnet in 124 of 135, missed measured ordered moments by 0.4 μB on average, and gave an order to 9 of 22 that really have none. Its competing phases and elements may have used any of our builds. Put on one zero, their energies agreed within 0.13 meV per atom in nine of ten, but about one magnetic run in fifty ended in another state."}, "notes": ["The moments are spins alone, and a site's is that within a sphere whose radius is about 0.4 of its atom's shortest bond.", "A label such as Se3 counts that element's sites, in the structure's order.", "The values with spin–orbit coupling rest on a further run, with no atom moved and the spins started along c. All the others leave it out."], "caution": "Some of these results are doubtful; see the notes after them.", "structure": {"cell": {"a": 5.903, "b": 5.888, "c": 5.911, "alpha": 100.33, "beta": 113.24, "gamma": 91.11}, "sites": [["Pd", "1a", 0, 0, 0], ["Ir", "1e", 0.5, 0.5, 0], ["Se", "2i", 0.0601, 0.3556, 0.8666], ["Se", "2i", 0.329, 0.8594, 0.8666], ["Se", "2i", 0.4416, 0.3426, 0.5634]], "relaxed_in": "r²SCAN+rVV10", "starting_structure": "a calculated one from the Alexandria database"}, "values": {"magnetic_order": "antiferromagnetic", "kind_of_order_is_decided_in_this_method": true, "net_moment_μB_per_formula_unit": 0.0, "site_moments_μB": {"Se3": [0.16, -0.16]}, "with_spin_orbit": {"sizes_of_spin_moments_μB": {"Se": {"from": 0.0, "to": 0.16}}}, "without_it_on_the_same_k_points": {"sizes_of_spin_moments_μB": {"Se": {"from": 0.0, "to": 0.16}}}, "list_of_orders": [{"order": "the ground state's order (spins opposed in none of the Se3–Se3 pairs at 4.09 Å, all at 4.93 Å and none at 5.36 Å)", "energy_meV_per_magnetic_atom": -5.5}, {"order": "spins opposed in all of the Se3–Se3 pairs at 4.09 Å, all at 4.93 Å and all at 5.36 Å", "energy_meV_per_magnetic_atom": -4.6}, {"order": "spins opposed in all of the Se3–Se3 pairs at 4.09 Å, all at 4.93 Å and none at 5.36 Å", "energy_meV_per_magnetic_atom": -4.3}, {"order": "spins opposed in none of the Se3–Se3 pairs at 4.09 Å, all at 4.93 Å and all at 5.36 Å", "energy_meV_per_magnetic_atom": -3.8}, {"order": "parallel spins", "energy_meV_per_magnetic_atom": 0}]}, "ground_state": {"method": "r²SCAN+rVV10", "program": "dft", "energy_above_hull_meV_per_atom": 40}, "notes_on_the_results": {"notes": ["By their coarse meshes of k-points, the list's energies can be several meV off.", "Spins are parallel out to 4.09 Å, and opposed in all of the Se3–Se3 pairs at 4.93 Å and in none at 5.38 Å.", "This is the lowest state found from 17 collinear starts. The list's distances and energies, per magnetic atom, are from rougher runs with fewer k-points, on the structure relaxed from parallel spins. With the two compared states relaxed and with the full k-points, this state lies 6.0 meV per magnetic atom below parallel spins. The list leaves out further states, from −2.8 up. The atoms that count as magnetic here are 1/3 of the Se.", "The ground state's band edges weren't searched for again with spin–orbit coupling, so its gap with that may be too wide.", "In r²SCAN+rVV10, a gap as narrow as this crystal's is often half the real one, or less."]}}